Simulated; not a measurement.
{"formula": "Cs3Tb2DyS6", "space_group": "C2/m", "property": "point defect", "of": {"defect": "Pm on Tb's site"}, "method": {"name": "HSE06 supercell at one k-point, with the atoms held where r²SCAN+rVV10 left them after a search in PBEsol, and corrected for its size, with the 4f electrons of Pm held in the core, as many as Pm³⁺ has", "program": "VASP 6.6.1, with our DFT code for the band gap and the permittivities, and pydefect 0.10.1 for the correction", "known_error": "This sort of defect wasn't checked systematically, but donors' levels deeper than 0.1 eV were 0.3 eV from measured ones on average, and anion vacancies' 0.5 eV; any level at which the 4f shell of Pm gains or loses an electron is missing, and so is any charge that needs one; it binds localised holes less deeply than our study in r²SCAN, by up to 2 eV in the widest gaps."}, "notes": ["Charges from +2 to −2 were calculated, in a supercell of 48 atoms whose images lie 11.7 Å apart. There, at one mean-value k-point, away from Γ, VASP relaxed 15 defect structures with PBEsol, and then, with r²SCAN+rVV10, the best at each charge that the defect held. A relaxation stops, often at its first step in the second functional, once it is predicted to gain under 4 meV more in the first or 8 meV in the second, and that gain is counted. One that runs out of steps may have up to 50 meV left. The size correction (after Kumagai and Oba) uses a static permittivity of 8.8 to 13.4 by axis.", "VASP then ran HSE06 on three of the defect's structures and on the perfect cell, with the atoms held. Those are the states that were stable in r²SCAN or might become so, and the hybrid hasn't tested any other charge. The valence-band top is the perfect cell's highest level, moved by r²SCAN's step from its k-point to the true top, and the gap of 3.0 eV is HSE06's by our DFT code. The 4f electrons of Tb and Dy are held in the core, so any band edge, level or trapping that they would bring is left out.", "The 4f electrons of Pm are held in the core, so any band edge, level or trapping that they would bring is left out.", "An electron that might trap itself beside it wasn't sought. Only the nearest neighbours are listed, so longer bonds may be left out.", "The remaining notes are on the crystal's structure and ground state.", "Tb and Dy are calculated as trivalent, with their 4f electrons held in the core, so those moments and levels are left out. Their PAW files are pslibrary's, regenerated with an added f projector that was set by agreement with VASP.", "The gap in r²SCAN+rVV10 is usually too narrow, but the 4f levels that are left out, above all Pr's and Tb's, can really lie inside a wide gap, and make the real one narrower still."], "caution": "Some of these results are doubtful; see the notes after them.", "structure": {"cell": {"a": 7.043, "b": 12.2, "c": 8.36, "beta": 106.31}, "sites": [["Cs", "2a", 0, 0, 0], ["Cs", "4g", 0, 0.3331, 0], ["Tb", "4h", 0, 0.1666, 0.5], ["Dy", "2d", 0, 0.5, 0.5], ["S", "4i", 0.2291, 0, 0.6835], ["S", "8j", 0.2271, 0.334, 0.6833]], "relaxed_in": "r²SCAN+rVV10", "starting_structure": "a calculated one from the Alexandria database"}, "values": {"host_band_gap_eV": 2.99, "stable_charges": [0], "transition_levels": []}, "ground_state": {"method": "r²SCAN+rVV10", "program": "our DFT code", "energy_above_hull_meV_per_atom": 3, "magnetic_order_without_4f_moments": "none"}, "notes_on_the_results": {"notes": ["The defect is neutral at every Fermi level, with no level found in the gap. No positive state was found to be stable in the gap (though the crossing (+2/0) lies only 0.04 eV inside the valence band). No negative state was found to be stable in the gap.", "Counting from the valence-band top, the study from r²SCAN+rVV10's energies, in the same gap, has (+1/0) at 0.01 eV. That study's energy at a charge of +1 isn't plain r²SCAN's, whose self-interaction tends to spread a carrier. The trapped hole's energy is taken from its orbital, as calculated in the same structure without that carrier.", "At a charge of 0, it has 6 S at 2.82 Å, where Tb had 6 S at 2.77 Å.", "HSE06 often makes so wide a gap too narrow, by a few tenths of an eV or, in the widest, by over 2 eV, so levels may lie further from one edge or both than is given, and one just inside the true gap may be missed."]}, "run_times": {"this_property": ["Our DFT code, r²SCAN single point, 2 runs (12 atoms): 14 s (30 k-points) and 31 s (108 k-points) on 4 vCPUs (Intel Xeon).", "Our DFT code, r²SCAN single point with band energies, 2 runs (12 atoms, 30 k-points): 10 s (bands at 51 k-points) and 17 s (bands at 77 k-points) on 16 vCPUs (Intel Xeon).", "Our DFT code, r²SCAN single point with band energies, 2 runs (12 atoms): 23 s (4×4×4 k-mesh, bands at 4 k-points) and 28 s (30 k-points, bands at 36 k-points) on 4 vCPUs (Intel Xeon).", "Our DFT code, HSE06 single point with band energies (12 atoms, 30 k-points, bands at 3 k-points): 3.1 min on 16 vCPUs (Intel Xeon).", "Our DFT code, r²SCAN DFPT Γ-point phonons, permittivity and Born charges with their ground state (12 atoms, 48 k-points, 4×4×4 k-mesh for the field's response in a reduced basis, 288-point k-mesh for the sum of the electric susceptibility): 9.8 min on 16 vCPUs (Intel Xeon).", "pydefect, finite-size charge corrections, 18 runs: 1 to 2 s each on 4 vCPUs (AMD EPYC), summing to 23 s.", "Its runs, timed or not, include those on the perfect crystal, and the semilocal search for the defect's structures."]}}